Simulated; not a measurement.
{"guest": "B", "face": "NiAl(100)", "about": "B in place of Al, from the face inwards. That bears on whether it gathers at the face of a growing film of NiAl, or is buried in it. The face was cut from the crystal with a = 2.88 Å, with Al outermost.", "method": "Plane-wave PAW DFT in VASP 6.6.1, with its usual datasets at 450 eV. rev-vdW-DF2 made the structures, from the proposals of the learned potential PET-MAD. RPBE, BEEF-vdW and r²SCAN+rVV10 are single points on those, with all lengths scaled to each one's own lattice. The face is an ideal one, in a small cell with no other defect, and energies are electronic unless they say otherwise. The slab is Al40Ni32, 11.5 Å thick with its lowest 24 atoms held, in a cell of 0.66 nm² by 25 Å. Its k-mesh is 3×3 for structures and 4×4 shifted for energies, which are extrapolated from a Gaussian smearing of 0.2 eV, and have a dipole correction. The slab's runs have no spin, and each state was tested for a magnet from one start in rev-vdW-DF2. Against rev-vdW-DF2's, lengths are +1.3% in RPBE, +0.7% in BEEF-vdW, -0.7% in r²SCAN+rVV10. The guest is counted from BH3 less 3/2 H2, in the gas, and the atom that it replaces from solid Al, which needn't be in equilibrium with this compound.", "search": "One Al atom was replaced in each of 3 of its planes. At each site, PET-MAD relaxed 32 starts up to 1.5 Å off the site, and DFT the lowest one or two that stayed within 2.4 Å of it and left the other atoms on theirs. Any structure in which whole planes of the film had slid was set aside, even if lower, since these values are for the unfaulted film. The guest may be lower between the atoms, on top of the face, or where a neighbour has filled the site, none of which is sought here, and nor is any barrier.", "known_errors": ["Our check against measurements, mostly quoted ones, had only lone atoms in pure metals, with no halogen and only two on a lattice site. It added the interstitials' zero-point energies. For the deepest H's energy against the enthalpy of solution in the bulk, in 14 cases (H), rev-vdW-DF2 was off by a mean 0.11 eV (24% of their mean size), and by 21% in the changes between them, which met our mark. The first figure is 42% in RPBE, 52% in BEEF-vdW and 23% in r²SCAN+rVV10. For the face's state against the deepest, beside the enthalpy of segregation, in 15 cases (C, S, Si and H), rev-vdW-DF2 was off by a mean 0.29 eV (23% of their mean size), and by 56% in the changes between them, which missed our mark. The first figure is 25% in RPBE, 25% in BEEF-vdW and 30% in r²SCAN+rVV10. Those on a lattice site were off by 0.70 eV (50%) and 0.75 eV (79%), against measurements that we had marked beforehand as weak.", "In random samples, the differences between a case's states and tops moved by a mean 0.01 eV (1% of their mean size) and at most 0.10 eV, in 174 cases, with two more k-points each way in rev-vdW-DF2. Lone atoms' formation energies then moved by a mean 0.01 eV (1% of their mean size) and at most 0.14 eV, in 171 cases. The Bader charges' grid wasn't tested.", "Our DFT code, a second code with its own datasets, differed on the energies between states and tops by a mean 0.02 eV (1% of their mean size) and at most 0.14 eV, in 122 cases, and in r²SCAN+rVV10 by a mean 0.02 eV (1% of their mean size) and at most 0.15 eV, in 122 cases. It didn't repeat the formation energies.", "On lattice sites, a larger slab moved those differences in rev-vdW-DF2 by a mean 0.11 eV (13% of their mean size) and at most 0.53 eV, in 18 cases, and the formation energies by a mean 0.09 eV (5% of their mean size) and at most 0.59 eV, in 20 cases.", "Between the atoms, a larger slab moved those differences in rev-vdW-DF2 by a mean 0.08 eV (4% of their mean size) and at most 0.37 eV, in 9 cases, and the formation energies by a mean 0.05 eV (4% of their mean size) and at most 0.20 eV, in 9 cases.", "With three times the starts, on the same potential, 1 of 119 states and 1 of 15 tops were new or over 0.05 eV lower."], "sites": [{"site_under_the_outermost_atoms_Å": 0.0, "the_guest_lies": "in the site", "formation_energy_eV": {"rev-vdW-DF2": -0.03, "RPBE": 0.17, "BEEF-vdW": 0.2, "r²SCAN+rVV10": 0.0, "range": "0.23 eV, of values near zero", "signs": "too near zero to tell"}, "energy_over_that_at_5.7_Å_eV": {"rev-vdW-DF2": -1.09, "RPBE": -1.2, "BEEF-vdW": -1.17, "r²SCAN+rVV10": -1.27, "range": "0.18 eV, 15% of their mean size", "signs": "agree"}, "in_rev-vdW-DF2": {"move_off_the_site_Å": 0.69, "height_over_the_clean_face's_outermost_atoms_Å": -0.69, "nearest_neighbours_Å": {"Ni": [1.98, 1.98, 1.98, 1.98], "Al": [2.25]}, "bader_charge_e": -0.37, "largest_move_of_a_film_atom_Å": 0.21, "it_and_its_neighbours_Å": "B 0.00 0.00 -0.69; Ni -1.92 0.00 -1.20; Ni 1.92 0.00 -1.20; Ni 0.00 -1.92 -1.20; Ni 0.00 1.92 -1.20; Al 0.00 0.00 -2.94"}}, {"site_under_the_outermost_atoms_Å": 2.9, "the_guest_lies": "in the site", "formation_energy_eV": {"rev-vdW-DF2": 0.91, "RPBE": 1.16, "BEEF-vdW": 1.24, "r²SCAN+rVV10": 1.27, "range": "0.36 eV, 31% of their mean size", "signs": "agree"}, "energy_over_that_at_5.7_Å_eV": {"rev-vdW-DF2": -0.15, "RPBE": -0.21, "BEEF-vdW": -0.12, "r²SCAN+rVV10": -0.01, "range": "0.20 eV, 163% of their mean size", "signs": "too near zero to tell"}, "in_rev-vdW-DF2": {"move_off_the_site_Å": 0.56, "height_over_the_clean_face's_outermost_atoms_Å": -3.36, "nearest_neighbours_Å": {"Ni": [2.11, 2.11, 2.11, 2.11, 2.12, 2.13], "Al": [2.42]}, "bader_charge_e": -0.26, "largest_move_of_a_film_atom_Å": 0.67, "it_and_its_neighbours_Å": "B 0.00 0.00 -3.36; Ni 1.85 0.21 -4.35; Ni -0.34 -1.43 -1.85; Ni -0.21 -1.85 -4.35; Ni 1.43 0.33 -1.84; Ni -1.99 0.13 -4.09; Ni -0.14 1.99 -4.10; Al -0.17 0.17 -5.77"}}, {"site_under_the_outermost_atoms_Å": 5.7, "the_guest_lies": "in the site", "formation_energy_eV": {"rev-vdW-DF2": 1.06, "RPBE": 1.37, "BEEF-vdW": 1.37, "r²SCAN+rVV10": 1.28, "range": "0.31 eV, 24% of their mean size", "signs": "agree"}, "in_rev-vdW-DF2": {"move_off_the_site_Å": 0.05, "height_over_the_clean_face's_outermost_atoms_Å": -5.78, "nearest_neighbours_Å": {"Ni": [2.27, 2.27, 2.29, 2.29, 2.3, 2.3, 2.31, 2.31]}, "bader_charge_e": -0.21, "largest_move_of_a_film_atom_Å": 0.25, "it_and_its_neighbours_Å": "B 0.00 0.00 -5.78; Ni -1.86 0.00 -4.48; Ni 0.00 1.86 -4.48; Ni 1.89 0.00 -7.07; Ni 0.00 -1.89 -7.08; Ni 0.00 -1.88 -4.46; Ni 1.88 0.00 -4.46; Ni -1.91 0.00 -7.09; Ni 0.00 1.91 -7.09"}}], "doubts": ["Some of these results are doubtful; see the notes after them."], "notes_on_the_results": {"doubts": ["The clean slab may be a magnet, as its test with spin gave no usable energy."]}, "run_times": ["rev-vdW-DF2 single points on a crystal at several volumes in VASP, 2 runs (1 to 2 atoms): 364 to 381 s each on 16 vCPUs (AMD EPYC).", "RPBE single points on a crystal at several volumes in VASP, 2 runs (1 to 2 atoms): 19 to 28 s each on 16 vCPUs (AMD EPYC).", "BEEF-vdW single points on a crystal at several volumes in VASP, 2 runs (1 to 2 atoms): 347 to 385 s each on 16 vCPUs (AMD EPYC).", "r²SCAN+rVV10 single points on a crystal at several volumes in VASP, 2 runs (1 to 2 atoms): 86 to 100 s each on 16 vCPUs (AMD EPYC).", "a search with the learned potential PET-MAD, 4 runs (72 atoms): 48 to 77 s each on 16 vCPUs (AMD EPYC, Intel Xeon).", "rev-vdW-DF2 relaxation of a slab in VASP, with the learned potential PET-MAD choosing the steps, 7 runs (72 atoms): 341 to 897 s each on 16 vCPUs (AMD EPYC, Intel Xeon).", "rev-vdW-DF2 single point on a slab in VASP, with Bader's charges by critic2, 5 runs (72 atoms): 381 to 515 s each on 16 vCPUs (AMD EPYC, Intel Xeon).", "RPBE, BEEF-vdW and r²SCAN+rVV10 single points on a slab in VASP, 4 runs (72 atoms): 2,121 to 4,096 s each on 16 vCPUs (AMD EPYC, Intel Xeon).", "rev-vdW-DF2 test for spin in VASP, 4 runs (72 atoms): 5,121 to 12,220 s each on 16 vCPUs (AMD EPYC).", "rev-vdW-DF2 relaxation of a molecule, and its single points in four functionals, in VASP, 2 runs (2 to 4 atoms): 132 to 462 s each on 16 vCPUs (AMD EPYC)."]}